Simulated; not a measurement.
{"formula": "YMg2Ag3", "space_group": "P4/mmm", "property": "orbital make-up of the electronic states", "method": {"name": "r²SCAN, with Löwdin's projections of the states", "program": "our DFT code", "known_error": "In our tests on 61 crystals, our DFT code and VASP agreed within 0.05 eV on a centre and 1 point on a share nine times in ten, but another choice of orbitals often changes a share by 10 to 60% of itself, and typically moves a centre by 0.1 eV, or by 0.3 for an early metal's d and 0.7 for a metal's p."}, "notes": ["Our DFT code projects the states on free atoms' orbitals, made orthogonal by Löwdin's method, and our own script averages over energy, so counts and shares are approximate.", "A shell's centre is the mean energy of the middle 80% of its filled states, over all its element's atoms, and its marks are the means around their 10% and 90% points. Its count includes its share of the bonds, so a formally empty shell has one too.", "Energies are from the Fermi level, and states are counted down to −12 eV, or −17 for Y 4d. A shell may have gaps between its marks, so its centre is a mean and needn't be a level. Weight in a distant band can pull a mark far out, and the centre too.", "Densities of states are of both spins, and are converged to about 5%, except beside narrow peaks and in dips. Those at the Fermi level are averaged over about 0.1 eV, so beside a steep edge they take in its tail.", "The d shell of Y is wide enough to take in part of the neighbours' states, so its weight in the filled states and at the Fermi level can be too high."], "caution": "Some of these results are doubtful; see the notes after them.", "values": {"filled_shells": {"Y 4d": {"electrons_per_atom": 2.3, "centre_eV": -1.87, "lower_mark_eV": -5.3, "upper_mark_eV": -0.2}, "Ag 4d": {"electrons_per_atom": 9.8, "centre_eV": -5.25, "lower_mark_eV": -5.8, "upper_mark_eV": -4.6}}, "states_at_the_fermi_level_per_eV_per_atom": 0.42, "mean_states_per_eV_per_atom_in_ranges_from_the_fermi_level": {"−1.5 to 0 eV": 0.4, "−0.3 to 0 eV": 0.47, "0 to 0.3 eV": 0.45, "0 to 1.5 eV": 0.48}, "shares_at_the_fermi_level_percent": {"Y 4d": 37, "Ag 4d": 5, "the rest": 59}, "states_at_the_fermi_level_per_eV_per_atom_of_its_element": {"Y 4d": 0.93, "Ag 4d": 0.04}}, "structure": {"cell": {"a": 3.396, "c": 10.407}, "sites": [["Y", "1a", 0, 0, 0], ["Mg", "2g", 0, 0, 0.344], ["Ag", "1d", 0.5, 0.5, 0.5], ["Ag", "2h", 0.5, 0.5, 0.1938]], "relaxed_in": "r²SCAN", "starting_structure": "a calculated one from the Alexandria database"}, "ground_state": {"method": "r²SCAN", "program": "our DFT code", "energy_above_hull_meV_per_atom": 39, "magnetic_order": "none"}, "notes_on_the_results": {"notes": ["Within 1.5 eV of the Fermi level the density of states, per eV and atom and averaged over about 0.1 eV, is highest (0.60) at +0.70 eV. Within 1.5 eV of the Fermi level it is lowest (0.29) at the lower end of that range.", "The rest of the states lies in shells that aren't named, such as most elements' outer s, or in no orbital, as between the atoms. At the Fermi level it is so large that the named shells are a poor description. Most metals' empty p shells aren't projected on, so their neighbours' counts and shares take in part of that weight."]}, "run_times": {"this_property": ["Our DFT code, r²SCAN single point with density of states (6 atoms, 484 k-points, 2,527-point k-mesh for the density of states): 30 s on 4 vCPUs (AMD EPYC)."]}}